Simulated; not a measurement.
{"formula": "CePuO4", "space_group": "R-3m", "property": "magnetic ground state among collinear orders", "method": {"name": "r²SCAN", "program": "dft", "known_error": "On compounds of Ce, Yb and the actinides in our tests, it told rightly whether a magnet has a net moment or is an antiferromagnet in 29 of 41, and gave moments to 30 of 43 that have no magnetic order."}, "notes": ["The moments are spins alone, and a site's is that within a sphere whose radius is about 0.4 of its atom's shortest bond.", "A label such as O1 counts that element's sites, in the structure's order.", "The values with spin–orbit coupling rest on a further run, with no atom moved and the spins started along c. All the others leave it out. A small change in an actinide's spin doesn't show that the coupling matters little.", "A partly filled 5f shell has several states in r²SCAN, and a calculation can end in one that is up to 0.1 eV per atom above the lowest, with another gap and another ranking of the magnetic orders.", "The moments on plutonium are the spins alone, without the orbital moment, which opposes the spin and is usually as large or larger. The real moments on plutonium, and their order, may be quite different, or they may vanish.", "r²SCAN puts the filled 5f levels of plutonium too high and the empty ones too low, so the real gap may be much wider than r²SCAN's, as it was by 1.5 to 2 eV in our tests of three dioxides.", "With spin–orbit coupling a gap in r²SCAN is usually too narrow, so it needn't be nearer the real one than the gap without."], "caution": "Some of these results are doubtful; see the notes after them.", "structure": {"cell": {"a": 3.823, "c": 18.845}, "sites": [["Ce", "3a", 0, 0, 0], ["Pu", "3b", 0, 0, 0.5], ["O", "6c", 0, 0, 0.1268], ["O", "6c", 0, 0, 0.3755]], "relaxed_in": "r²SCAN", "starting_structure": "a calculated one from the Alexandria database"}, "values": {"magnetic_order": "ferromagnetic", "kind_of_order_is_decided_in_this_method": false, "net_moment_μB_per_formula_unit": 4.0, "magnetisation_T": 0.59, "site_moments_μB": {"Ce": 0.07, "Pu": 3.62, "O1": -0.03}, "with_spin_orbit": {"sizes_of_spin_moments_μB": {"Pu": 3.47}, "net_spin_moment_μB_per_formula_unit": 3.84}, "without_it_on_the_same_k_points": {"sizes_of_spin_moments_μB": {"Pu": 3.62}, "net_spin_moment_μB_per_formula_unit": 4.0}, "list_of_orders": [{"order": "spins opposed in 2/3 of the Pu–Pu pairs at 3.82 Å, 2/3 at 6.62 Å and 2/3 at 6.66 Å", "energy_meV_per_magnetic_atom": -173}, {"order": "spins opposed in 2/3 of the Pu–Pu pairs at 3.82 Å, 2/3 at 6.62 Å and half at 6.66 Å", "energy_meV_per_magnetic_atom": -172}, {"order": "spins opposed in 2/3 of the Pu–Pu pairs at 3.82 Å, 2/3 at 6.62 Å and 1/3 at 6.66 Å", "energy_meV_per_magnetic_atom": -172}, {"order": "spins opposed in 2/3 of the Pu–Pu pairs at 3.82 Å, 1/3 at 6.62 Å and 1/3 at 6.66 Å", "energy_meV_per_magnetic_atom": -106}, {"order": "parallel spins", "energy_meV_per_magnetic_atom": 0}]}, "ground_state": {"method": "r²SCAN", "program": "dft", "energy_above_hull_meV_per_atom": 0}, "notes_on_the_results": {"notes": ["By their coarse meshes of k-points, the list's energies can be several meV off.", "The magnetic order is undecided, since the states that were compared may fill their orbitals differently. The values are for the one that ends lowest.", "This is the lowest state found from seven collinear starts. The list's distances and energies, per Pu, are from rougher runs with fewer k-points, on the structure relaxed from parallel spins. With the two compared states relaxed and with the full k-points, the best other state lies 54 meV per Pu higher. The list leaves out further states, from −106 up.", "The rougher runs and the final ones disagree by far more than their k-points explain, so they probably reached different fillings of the orbitals. So the differences from parallel spins in the list aren't couplings of the spins, and the order is in doubt."]}}